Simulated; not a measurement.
{"formula": "Au2MnAl", "space_group": "Fm-3m", "property": "Bader charges", "method": {"name": "r²SCAN, with Bader's analysis of the density", "program": "our DFT code", "known_error": "In our tests on over 100 crystals, our DFT code's and VASP's mean charges of an element differed by 0.01 e in the median, and by about 0.3 e at most, in perchlorates, where our DFT code's match a calculation with all the electrons."}, "notes": ["A Bader charge is not an oxidation state: in a salt it's usually smaller, and in an alloy it also counts how the atoms share the space.", "Our own script averages the atoms' charges, and gives any maximum of the density on a bond between two like atoms of a non-metal or metalloid to those atoms.", "Electrons between the atoms, as in an electride, count as an atom's unless the density has a maximum there.", "The values leave out spin–orbit coupling.", "The remaining notes are on the crystal's structure and ground state.", "r²SCAN can give a metal moments that are too large, or that the real one lacks, and can choose the wrong order."], "values": {"mean_charges_e": {"Au": -1.36, "Mn": 0.97, "Al": 1.75}, "mean_basin_volumes_Å3": {"Au": 23.0, "Mn": 10.9, "Al": 7.6}}, "structure": {"cell": {"a": 6.366}, "sites": [["Au", "8c", 0.25, 0.25, 0.25], ["Mn", "4a", 0, 0, 0], ["Al", "4b", 0.5, 0.5, 0.5]], "relaxed_in": "r²SCAN", "starting_structure": "a calculated one from the Materials Project"}, "ground_state": {"method": "r²SCAN", "program": "our DFT code", "energy_above_hull_meV_per_atom": 16, "magnetic_order": "ferromagnetic"}, "run_times": {"this_property": ["Our DFT code, r²SCAN single point with Bader charges (4 atoms, 16×16×16 k-mesh, spin-polarised): 18 s on 4 vCPUs (AMD EPYC)."]}}